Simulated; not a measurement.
{"subject": "Diffusion of one W adatom on Cu(100) with Co in a quarter of its top layer", "series": ["Adatoms on Cu(100) with Co in a quarter of its top layer, in which the adatom changes", "W adatoms on Cu(100), with a solute in a quarter of its top layer, in which the solute changes"], "substrate": "The cell has Co₄Cu₇₆ and one adatom, in 10.08 × 10.08 Å at 90°, and is 22.6 Å high. It was cut from the fcc crystal (a = 3.564 Å in PBEsol), with close-packed rows along x, and its lowest 32 atoms are held. The added element's arrangement is a chosen model, p(2×2), and wasn't compared with others, such as mixed, clustered or misfitted ones. In PBEsol the slab's moments of over 0.3 μB are of both signs. The clean slab was relaxed in each semilocal method, also from one random shake, which found nothing lower by over 0.02 eV. No other reconstruction was tried, whatever the real face does.", "method": {"PBEsol": "Plane-wave PAW in the DFT code, with a cutoff of 420 eV (the middle of a smooth one), 3 × 3 k-points centred on Γ, Gaussian smearing of 0.15 eV extrapolated to zero, and a dipole correction. Spin is collinear, with a free moment. Each site and saddle is converged to 0.03 eV/Å on DFT's own forces, and each saddle's DFT curvature along its path is negative or nearly zero, unless a doubt says otherwise. Forces had an SCF tolerance of 1e-6 eV an atom, which is looser than the default. Each energy had the default, and the program's search for lower electronic states. In a magnetic slab that search keeps the order of the slab's moments.", "r²SCAN+rVV10": "Converged in the same way at its own lattice constant (-0.1%), with a cutoff of 510 eV. Its points began at PBEsol's, and it had no search of its own for other sites or paths.", "RPBE": "Converged in the same way at its own lattice constant (+3.1%), with a cutoff of 420 eV. Its points began at PBEsol's, and it had no search of its own for other sites or paths.", "search": "The learned potential PET-OMat-S v1.0.0 and then PET-MAD-S v1.6.0, corrected to this case's 65 PBEsol points, proposed the structures. From 15 unlike places it found 4 sites and traced 6 paths between sites, and 6 exchanges with one surface atom, of which DFT followed the lowest if it came within about 0.6 eV of the hops. Every energy here is DFT's, but which sites a saddle joins, and the stability of each point in other directions, rest on that corrected potential.", "left_out": "The energies have no zero-point or thermal part, and no spin–orbit coupling. The cell is neutral, and the surface has no defects but those named."}, "known_errors": ["No measurement on a strained, capped, alloyed or partly covered metal was compared. Against 87 measured barriers on flat faces, mostly of metals, r²SCAN+rVV10's median error is 26% (0.08 eV), more often too high than too low, which misses our mark of 20%. Between cases that share an adatom or a substrate and differ by over 0.1 eV, it has the right order in 169 of 186 pairs, with a mean error of 47% of the mean difference. The measurements have errors too, and those of different laboratories sometimes differ severalfold. On the 67 that all three have, the median errors are 25% in r²SCAN+rVV10, 26% in PBEsol and 19% in RPBE.", "Against 26 measured adsorption energies of metal atoms, nearly all on metals, r²SCAN+rVV10's median error is 26% (0.53 eV; always guessing the measured median gives 15%), and it binds too strongly in 21. That misses our mark of 10%.", "A harder search from other starts, begun on another potential, was made for 24 random cases of this sort. It changed none of 31 barriers by over 0.03 eV, and 2 more had a value in only one of the searches. Rearranged structures are only met by chance, and it met one over 0.1 eV below the usual search's lowest in 1 of those cases. In one its lowest site was 1.6 eV (20%) higher.", "In 15 random cases on flat metals, two more layers with a finer k-mesh and more vacuum changed barriers by a mean of 0.01 eV (2% of their mean size) and at most 0.03 eV, and adsorption energies by a mean of 0.04 eV (1% or less of their mean size) and at most 0.14 eV. In 1 case the larger cell gave no barrier. In one more the two cells' lowest sites were unlike structures, 2.8 eV apart.", "In 11 random cases on flat metals, a wider cell changed barriers by a mean of 0.01 eV (3% of their mean size) and at most 0.07 eV, and adsorption energies by a mean of 0.04 eV (1% of their mean size) and at most 0.11 eV. In one more the two cells' lowest sites were unlike structures, 1.1 eV apart."], "meanings": "An adsorption energy is from the clean slab and the free atom, and is negative where the atom binds. A barrier for hopping is the highest saddle on the lowest route that was found from the adatom's lowest site to a copy of it, less that site's energy. A structure counts as rearranged, and not as a site, if an atom of the slab has left its place, or if the adatom lies over 2 Å below where it would touch the slab from above (by covalent radii).", "doubts": ["Some of these results are doubtful; see the notes after them."], "energies_eV": {"adsorption energy": {"PBEsol": -5.696, "r²SCAN+rVV10": -4.026, "RPBE": -4.087}, "adsorption energy in the rearranged structure": {"PBEsol": -7.018}}, "not_found": ["PBEsol has no barrier for hopping in the easiest direction, as it didn't converge on a saddle at the top of the path.", "The barrier for exchange with a surface atom isn't given in PBEsol, as its top has an endless row of the surface halfway slid, which only so small a cell allows.", "The barrier for exchange with a surface atom isn't given in r²SCAN+rVV10, as its top has an endless row of the surface halfway slid, which only so small a cell allows.", "The barrier for exchange with a surface atom isn't given in RPBE, as its top has an endless row of the surface halfway slid, which only so small a cell allows."], "agreement_between_methods": ["The adsorption energy spans 1.670 eV among these 3 methods, or 36% of their mean size.", "They agree on the sign of each energy that more than one of them gives."], "sites_and_saddles_in_PBEsol": {"lowest site": {"place": "0.3 Å from a fourfold hollow", "nearest_neighbours_A": "1 Co at 2.09, 2 Cu at 2.41, 1 Cu at 2.51", "height_over_the_clean_slab's_outermost_atom_A": 1.44, "most_displaced_atom_of_the_slab": "Cu, by 0.16 Å", "adatom's_Bader_charge_e": 0.37, "adatom's_Hirshfeld_moment_muB_along_the_top_layer's": 0.55, "change_in_the_work_function_eV": -0.46, "atoms_around_the_adatom_A": "W 0.00 0.00 0.00; Co -1.04 -1.04 -1.47; Cu 1.63 -1.10 -1.39; Cu -1.10 1.63 -1.39; Cu 1.50 1.50 -1.35; Cu 0.24 0.24 -3.16; Cu -1.03 -3.50 -1.44; Cu -3.50 -1.03 -1.44; Cu 0.25 -2.28 -3.18; Cu -2.28 0.25 -3.18; Cu 1.50 -3.56 -1.44; Cu -3.56 1.50 -1.44"}, "saddle of the exchange, whose barrier isn't given": {"energy_over_the_lowest_site_eV": 0.506, "nearest_neighbours_A": "1 Co at 2.06, 1 Cu at 2.34, 1 Cu at 2.49", "height_over_the_clean_slab's_outermost_atom_A": 1.12, "most_displaced_atom_of_the_slab": "Cu, by 0.70 Å", "adatom's_Bader_charge_e": 0.42, "adatom's_Hirshfeld_moment_muB_along_the_top_layer's": -0.25, "change_in_the_work_function_eV": -0.29, "adatom's_rough_share_of_the_motion_along_the_path": 0.14, "atoms_around_the_adatom_A": "W 0.00 0.00 0.00; Co 0.54 1.60 -1.18; Cu 0.84 -1.92 -1.05; Cu -1.98 1.11 -1.01; Cu -1.80 -1.50 -1.02; Cu -0.53 -0.19 -2.70; Cu 1.91 -0.21 -2.72; Cu 3.07 1.13 -1.04; Cu 3.25 -1.49 -1.07; Cu -0.57 2.33 -3.05; Cu -1.30 3.53 -1.06; Cu -0.57 -2.76 -2.86; Cu 1.34 3.71 -0.81; Cu -3.08 -0.23 -2.81"}, "end of the exchange": {"nearest_neighbours_A": "1 Co at 2.16, 2 Cu at 2.56, 3 Cu at 2.58, 1 Cu at 2.61, 1 Cu at 2.62, 1 Cu at 2.63", "height_over_the_clean_slab's_outermost_atom_A": 0.12, "most_displaced_atom_of_the_slab": "Co, by 2.27 Å, with its neighbours 1 W at 2.16 Å", "place": "in the place of the atom that it pushed out", "adatom's_Bader_charge_e": 0.58, "adatom's_Hirshfeld_moment_muB_along_the_top_layer's": 0.0, "change_in_the_work_function_eV": -0.16, "atoms_around_the_adatom_A": "W 0.00 0.00 0.00; Co -1.15 1.15 1.41; Cu -0.01 -2.56 -0.12; Cu 2.56 0.01 -0.12; Cu -1.26 1.26 -1.86; Cu -1.28 -1.25 -1.86; Cu 1.25 1.28 -1.86; Cu 1.27 -1.27 -1.89; Cu 0.02 2.62 -0.07; Cu -2.62 -0.02 -0.06; Cu 2.49 -2.49 -0.10; Cu -2.51 -2.51 -0.11; Cu 2.51 2.52 -0.11; Cu -2.53 2.53 -0.06; Cu 0.00 0.00 -3.65"}, "other site 1": {"energy_over_the_lowest_site_eV": 0.0, "place": "0.3 Å from a fourfold hollow", "nearest_neighbours_A": "1 Co at 2.09, 2 Cu at 2.41, 1 Cu at 2.51", "height_over_the_clean_slab's_outermost_atom_A": 1.44, "most_displaced_atom_of_the_slab": "Cu, by 0.16 Å", "adatom's_Bader_charge_e": 0.37, "adatom's_Hirshfeld_moment_muB_along_the_top_layer's": 0.55, "change_in_the_work_function_eV": -0.46, "atoms_around_the_adatom_A": "W 0.00 0.00 0.00; Co 1.04 -1.04 -1.48; Cu 1.10 1.63 -1.39; Cu -1.63 -1.10 -1.39; Cu -1.49 1.49 -1.35; Cu -0.24 0.24 -3.16; Cu 3.50 -1.03 -1.44; Cu 1.03 -3.50 -1.44; Cu 2.28 0.25 -3.18; Cu -0.25 -2.28 -3.18; Cu 3.56 1.50 -1.44; Cu -1.50 -3.56 -1.44"}, "rearranged structure": {"energy_over_the_lowest_site_eV": -1.322, "nearest_neighbours_A": "1 Co at 2.31, 1 Co at 2.39, 1 Cu at 2.48, 1 Cu at 2.54, 1 Cu at 2.56, 1 Cu at 2.58, 3 Cu at 2.59", "height_over_the_clean_slab's_outermost_atom_A": 0.06, "most_displaced_atom_of_the_slab": "Cu, by 2.52 Å, with its neighbours 1 Co at 2.41, 1 Cu at 2.42, 1 Cu at 2.45, 1 W at 2.48 Å", "adatom's_Bader_charge_e": 0.54, "adatom's_Hirshfeld_moment_muB_along_the_top_layer's": 0.11, "change_in_the_work_function_eV": -0.13, "atoms_around_the_adatom_A": "W 0.00 0.00 0.00; Co -2.31 -0.03 -0.08; Co 2.39 -0.02 -0.05; Cu 1.32 1.31 1.64; Cu 0.03 -2.54 -0.06; Cu -1.22 1.28 -1.85; Cu 1.29 1.27 -1.84; Cu 0.03 2.59 0.00; Cu -1.23 -1.30 -1.87; Cu 1.29 -1.28 -1.85; Cu -2.46 2.48 -0.04; Cu -2.46 -2.53 -0.05; Cu 2.53 -2.52 -0.05; Cu 2.58 2.53 -0.02; Cu 0.03 -0.01 -3.61"}}, "clean_surface": {"work_function_eV": {"PBEsol": 4.7, "r²SCAN+rVV10": 4.6, "RPBE": 4.33}, "top_layer's_d_band_centre_from_the_Fermi_level_eV": {"PBEsol": {"Co": -1.08, "Cu": -2.32}}, "largest_Hirshfeld_moment_of_an_atom_muB": {"PBEsol": 1.63, "r²SCAN+rVV10": 1.94, "RPBE": 1.81}}, "free_atom": {"moment_muB": {"PBEsol": 6.0, "r²SCAN+rVV10": 6.0, "RPBE": 6.0}, "note": "Each is that method's lowest state, while the real atom has 4 unpaired electrons (by ASE's table)."}, "notes_on_the_results": {"doubts": ["PBEsol converged on a lower minimum than the one given, which the search's last paths don't include, so it may have missed a lower site.", "The search met a structure in which the atom has gone beneath the surface, or displaced or reacted with its atoms, and which is 1.32 eV lower in PBEsol. So any barriers are those of a metastable adatom, and the barrier to that structure, which wasn't calculated, may be lower.", "At the saddle of the exchange an atom far from the adatom has moved by 0.4 Å, so its energy probably depends on the cell's size.", "The methods give the adatom unlike spins at its lowest site, with 0.5 μB in PBEsol, 1.6 μB in r²SCAN+rVV10 and 1.1 μB in RPBE."]}, "run_times": ["r²SCAN+rVV10 relaxation of a bulk metal in the DFT code (1 atoms): 8 s on 8 vCPUs (AMD EPYC).", "r²SCAN+rVV10 relaxation of a clean slab (80 atoms): 1,371 s on 16 vCPUs (AMD EPYC).", "PBEsol relaxation of a bulk metal in the DFT code (1 atoms): 7 s on 8 vCPUs (AMD EPYC).", "PBEsol relaxation of a clean slab, 2 runs (80 atoms): 58 to 667 s each on 16 vCPUs (AMD EPYC).", "search for sites and paths on the learned potential PET-OMat-S v1.0.0 (81 atoms): 398 s on 8 vCPUs (AMD EPYC).", "PBEsol single points that steer the search in the DFT code, 13 runs (81 atoms): 229 to 1,514 s each on 16 vCPUs (AMD EPYC, AMD EPYC 9755, Intel Xeon, Intel Xeon 6975P-C).", "search for sites and paths on the learned potential PET-MAD-S v1.6.0, corrected to the DFT points so far, 7 runs (81 atoms): 320 to 773 s each on 8 vCPUs (AMD EPYC, Intel Xeon).", "PBEsol points that settle a minimum, and its search for lower states, in the DFT code, 5 runs (81 atoms): 996 to 2,170 s each on 16 vCPUs (AMD EPYC, Intel Xeon).", "PBEsol points that settle a saddle, and its search for lower states, in the DFT code, 8 runs (81 atoms): 589 to 1,933 s each on 16 vCPUs (AMD EPYC, Intel Xeon).", "PBEsol single point of a clean slab, with the search for lower states, in the DFT code (80 atoms): 633 s on 16 vCPUs (AMD EPYC).", "PBEsol states of a free atom in the DFT code (1 atoms): 13 s on 8 vCPUs (AMD EPYC).", "r²SCAN+rVV10 single point of a clean slab, with the search for lower states, in the DFT code (80 atoms): 1,351 s on 16 vCPUs (AMD EPYC).", "r²SCAN+rVV10 states of a free atom in the DFT code (1 atoms): 32 s on 8 vCPUs (AMD EPYC).", "r²SCAN+rVV10 points that settle a minimum, and its search for lower states, in the DFT code (81 atoms): 2,604 s on 16 vCPUs (AMD EPYC).", "r²SCAN+rVV10 points that settle a saddle, and its search for lower states, in the DFT code (81 atoms): 4,310 s on 16 vCPUs (AMD EPYC).", "RPBE relaxation of a bulk metal in the DFT code (1 atoms): 6 s on 8 vCPUs (AMD EPYC).", "RPBE relaxation of a clean slab, 2 runs (80 atoms): 43 to 813 s each on 16 vCPUs (AMD EPYC).", "RPBE single point of a clean slab, with the search for lower states, in the DFT code (80 atoms): 840 s on 16 vCPUs (AMD EPYC).", "RPBE states of a free atom in the DFT code (1 atoms): 13 s on 8 vCPUs (AMD EPYC).", "RPBE points that settle a minimum, and its search for lower states, in the DFT code (81 atoms): 1,204 s on 16 vCPUs (AMD EPYC).", "RPBE points that settle a saddle, and its search for lower states, in the DFT code (81 atoms): 3,196 s on 16 vCPUs (Intel Xeon)."]}